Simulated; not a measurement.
{"property": "binding energies and charge levels of a defect pair", "host": "wurtzite GaN", "formula": "GaN", "space_group": "P6_3mc", "defect": "P on a site of N next to P on a site of N", "symbol": "P_N–P_N", "method": "The defects' values and the gaps are calculated by DFT, and not measured. The main ones are the hybrid HSE06's, with r²SCAN's beside them where those were obtained. The program is the DFT code, a plane-wave PAW code, at 420 eV, with one mean-value k-point in each supercell. In every functional the cell is held at r²SCAN's lattice, and the host's sites and the distances between them are r²SCAN's. At each charge r²SCAN relaxed many starts in the small cell (sites, bonds made or broken, spins and random moves), and the best of those in the main cell. HSE06 then relaxed the best few at the charges that might be stable, with further starts where a carrier might settle on one atom. Charged cells have Kumagai and Oba's correction (Phys. Rev. B 89, 195205), by our own code, with the static permittivity. Band edges are the perfect crystal's in the same functional, a hybrid's from a coarse mesh plus r²SCAN's change to a fine one, and they aren't shifted to the measured gap. As a check of the size, r²SCAN's lowest structures were relaxed again in the large cell. There is no spin–orbit coupling, dispersion term or vibrational energy. Each run's spin is collinear and fixed. Open shells with no net spin were tried only on dangling bonds in a covalent crystal, or where some moments had turned over by themselves. Holes on separate anions were mostly tried only with parallel spins, so their net spin is undecided.", "known_error": "Against 60 measured levels of pairs, most of them in Si and none a deep one in an oxide, this method's HSE06 missed by 0.09 eV on average and by at most 0.42, so close levels or spins may be in the wrong order, and 14 of the 60 came out metastable or at or beyond a band's edge. Against 18 measured binding energies HSE06 missed by 0.21 eV on average and by at most 0.74, nearly always binding too strongly. Other functionals' values weren't checked against measurements. Levels in wide-gap oxides and nitrides are probably less sure, since they move with the share of exact exchange. The large cell moved about 95% of r²SCAN's levels and bindings by 0.09 eV or less, though it tends to move a layered host's further. Searching 61 defects again, with three times the random moves, found a lower state in HSE06 for 5 of them, by 0.2 to 0.5 eV, and at 7 of 183 stable charges.", "definitions": "The two parts are nearest neighbours of their kinds of site, and an interstitial lies beside its partner or on an atom beside it. A binding energy is the separate parts' energy less the pair's, so it's positive where they attract. At a fixed charge the parts share it in the cheapest way that their counted states allow, which may leave a hole (h⁺) or an electron (e⁻) to the crystal. At a given Fermi level each has its own stable charge, and electrons come and go at that level. A neutral defect is the lowest of its neutral state and its charged ones with their carriers given to the crystal, at the band's edge or self-trapped. Each charge has the lowest sites, shape and spin that were found for it, so a level may join states on unlike sites. Levels are thermodynamic. Stable charges, structures and unlabelled values are HSE06's. A level at or just beyond an edge is of a localised state, and may lie inside the real gap, above all where HSE06's is too narrow. Another functional's values are for the same charges, from its own valence band, and may lie outside its own gap. They're left out where no such state was obtained in it, or its lowest isn't counted. A state isn't counted if a carrier has over 30% of its weight spread on the far half of the atoms, so shallow, hydrogen-like levels are missing, and such a donor or acceptor shows as charged across the gap. Nor is one in which the host breaks down at an extreme charge, by joining its anions with more holes than the parts bring or by further atoms leaving their sites, though most that have a milder charge's shape do count, as do most pairs with v_O at +2. Such states weren't searched in full. A state's energy is its cell's less the perfect cell's, with its electrons exchanged at the valence band's top and no reservoir for its atoms. Its nearest atoms are in Å from its middle. An atom's moment is the spin in its share of the cell, which can be a neighbour's dangling bond's. A small v is a vacancy.", "notes_with_values_in_HSE06_unless_they_name_another_method": [], "band_gap_eV": {"HSE06": 3.2, "r2SCAN": 2.35}, "binding_energies": {"at_fixed_charge": [{"reaction": "P_N(+1) + P_N(+1) → P_N–P_N(+2)", "binding_eV": {"HSE06": 1.34, "r2SCAN": 0.72, "r2SCAN_in_the_large_cell": 0.73}}, {"reaction": "P_N(0) + P_N(0) → P_N–P_N(0)", "binding_eV": {"HSE06": -0.02, "r2SCAN": -0.02, "r2SCAN_in_the_large_cell": 0.01}}], "by_fermi_level_in_HSE06": [{"fermi_level": "the valence band's top", "reaction": "P_N(+1) + P_N(+1) → P_N–P_N(+2)", "binding_eV": {"HSE06": 1.34}}, {"fermi_level": "mid-gap", "reaction": "P_N(0) + P_N(0) → P_N–P_N(0)", "binding_eV": {"HSE06": -0.02}}, {"fermi_level": "the conduction band's bottom", "reaction": "P_N(0) + P_N(0) → P_N–P_N(0)", "binding_eV": {"HSE06": -0.02}}], "between_neutral_defects_in_HSE06": {"binding_eV": {"HSE06": -0.02}, "with_their_carriers_in_the_crystal": []}, "further_apart_in_r2SCAN": {"charge": 0, "about": "Some pairings beyond nearest neighbours, on the nearest pair's kinds of site, each relaxed once at its spin, with no search. A negative energy means that it's bound more strongly.", "pairings": [{"sites_apart_Å": 4.5, "energy_above_the_nearest_pair_eV": {"r2SCAN": -0.08}}, {"sites_apart_Å": 4.5, "energy_above_the_nearest_pair_eV": {"r2SCAN": -0.07}}, {"sites_apart_Å": 4.5, "energy_above_the_nearest_pair_eV": {"r2SCAN": -0.06}}, {"sites_apart_Å": 4.5, "energy_above_the_nearest_pair_eV": {"r2SCAN": -0.04}}]}}, "stable_charges_in_HSE06": [2, 0], "charge_transition_levels": [{"transition": "(+2/0)", "above_valence_band_eV": {"HSE06": 0.84, "r2SCAN": 0.29, "r2SCAN_in_the_large_cell": 0.29}, "below_conduction_band_in_HSE06_eV": 2.36}], "levels_of_metastable_charges_between": [{"transition": "(+2/+1)", "above_valence_band_eV": {"HSE06": 0.86, "r2SCAN": 0.19, "r2SCAN_in_the_large_cell": 0.19}, "below_conduction_band_in_HSE06_eV": 2.34}, {"transition": "(+1/0)", "above_valence_band_eV": {"HSE06": 0.82, "r2SCAN": 0.39, "r2SCAN_in_the_large_cell": 0.39}, "below_conduction_band_in_HSE06_eV": 2.38}], "parts_alone": {"P_N": {"stable_charges_in_HSE06": [1, 0], "charge_transition_levels": [{"transition": "(+1/0)", "above_valence_band_eV": {"HSE06": 0.16, "r2SCAN": -0.08, "r2SCAN_in_the_large_cell": -0.07}, "below_conduction_band_in_HSE06_eV": 3.04}]}}, "states": [{"method": "HSE06", "charge": 4, "stable_for_fermi_levels_eV": null, "net_spin_μB": 0, "structure": "One P lies 0.32 Å from a 4-fold site of N, with 1 P at 2.26 Å and 4 Ga at 2.26 to 2.50 Å. One P lies 0.89 Å from a 4-fold site of N, with 1 N at 1.76 Å, 1 P at 2.26 Å and 3 Ga at 2.28 to 2.49 Å. Those two atoms are 2.26 Å apart. Of the host's other atoms, these have drawn apart: Ga–N from 1.95 to 3.29 Å.", "energy_eV": {"HSE06": -740.74}, "of_which_Kumagai_Oba_correction_eV": 2.915}, {"method": "HSE06", "charge": 2, "stable_for_fermi_levels_eV": [0.0, 0.84], "net_spin_μB": 0, "structure": "One P lies 0.46 Å from a 4-fold site of N, with 4 Ga at 2.27 to 2.56 Å and 1 P at 2.29 Å. One P lies 0.46 Å from a 4-fold site of N, with 4 Ga at 2.27 to 2.57 Å and 1 P at 2.29 Å. Those two atoms are 2.29 Å apart.", "energy_eV": {"HSE06": -741.701}, "of_which_Kumagai_Oba_correction_eV": 0.875, "nearest_atoms": ["P -1.15 0.00 0.00", "P 1.15 0.00 0.00", "Ga 1.55 -2.06 0.85", "Ga -1.57 -2.06 0.84", "Ga 0.00 1.59 1.15", "Ga 1.56 0.09 -2.23", "Ga -1.57 0.10 -2.24", "Ga -3.30 1.13 0.81", "Ga 3.30 1.14 0.82"], "next_state_found": {"method": "HSE06", "higher_by_eV": {"HSE06": 0.2}, "net_spin_μB": 0, "structure": "One P lies 0.39 Å from a 4-fold site of N, with 4 Ga at 2.27 to 2.36 Å and 1 P at 2.32 Å. One P lies 0.48 Å from a 4-fold site of N, with 4 Ga at 2.24 to 2.62 Å and 1 P at 2.32 Å. Those two atoms are 2.32 Å apart."}}, {"method": "HSE06", "charge": 1, "stable_for_fermi_levels_eV": null, "net_spin_μB": 1, "structure": "One P lies on a 4-fold site of N, with 4 Ga at 2.23 to 2.29 Å. One P lies on a 4-fold site of N, with 4 Ga at 2.23 to 2.29 Å. Those two atoms are 3.01 Å apart. Its largest moments, in μB, are 0.28 on P and 0.28 on P.", "energy_eV": {"HSE06": -740.844}, "of_which_Kumagai_Oba_correction_eV": 0.28}, {"method": "HSE06", "charge": 0, "stable_for_fermi_levels_eV": [0.84, 3.2], "net_spin_μB": 0, "structure": "One P lies on a 4-fold site of N, with 4 Ga at 2.19 to 2.22 Å. One P lies on a 4-fold site of N, with 4 Ga at 2.19 to 2.22 Å. Those two atoms are 3.28 Å apart.", "energy_eV": {"HSE06": -740.025}, "of_which_Kumagai_Oba_correction_eV": 0, "nearest_atoms": ["P -1.64 0.00 0.00", "P 1.64 0.00 0.00", "Ga -3.43 1.03 0.74", "Ga 3.43 1.03 0.75", "Ga 0.00 1.19 0.86", "Ga -1.59 -2.08 0.76", "Ga 1.57 -2.08 0.76", "Ga 1.58 0.01 -2.22", "Ga -1.59 0.01 -2.22"], "next_state_found": {"method": "HSE06", "higher_by_eV": {"HSE06": 0.06}, "net_spin_μB": 0, "structure": "One P lies on a 4-fold site of N, with 4 Ga at 2.20 to 2.21 Å. One P lies on a 4-fold site of N, with 4 Ga at 2.20 to 2.21 Å. Those two atoms are 3.27 Å apart."}}], "search": {"charges_tried": [-2, -1, 0, 1, 2, 3, 4], "r2SCAN_relaxations_in_the_small_cell": 305, "r2SCAN_relaxations_in_the_main_cell": 32, "HSE06_relaxations": 17}, "host_crystal": {"lattice": "relaxed in r²SCAN", "primitive_cell_Å": ["3.1830 0.0000 0.0000", "-1.5915 2.7566 0.0000", "0.0000 0.0000 5.1833"], "atoms_Å": ["Ga 0.0000 1.8377 0.0001", "Ga 1.5915 0.9189 2.5917", "N 0.0000 1.8377 1.9530", "N 1.5915 0.9189 4.5447"], "static_permittivity_in_r2SCAN_xx_yy_zz": [9.6, 9.6, 10.6], "supercells": {"small": {"atoms": 72, "nearest_image_Å": 9.9}, "main": {"atoms": 156, "nearest_image_Å": 12.6, "matrix": [[3, -1, 1], [-2, -3, 2], [1, -2, -2]], "k_point": [0.23, 0.27, 0.25]}, "large": {"atoms": 312, "nearest_image_Å": 16.4}}}, "run_times": ["search of many r²SCAN relaxations, four at a time, in the small cell, 8 runs (72 atoms): 411 to 1,110 s each on 16 vCPUs (AMD EPYC).", "r²SCAN relaxation, in the main cell, 37 runs: 49 to 420 s each on 8 vCPUs (AMD EPYC, Intel Xeon).", "HSE06 band edges, in the primitive cell (4 atoms): 11 s on 32 vCPUs (AMD EPYC).", "r²SCAN band edges, in the primitive cell, 2 runs (4 atoms): 6 to 9 s each on 32 vCPUs (AMD EPYC).", "HSE06 relaxation, in the main cell, 18 runs: 6 to 29 s each on one H100.", "r²SCAN relaxation, in the large cell: 58 s on 32 vCPUs (AMD EPYC).", "r²SCAN relaxation, in the large cell, 3 runs: 5 to 9 s each on one H100."]}